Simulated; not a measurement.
{"formula": "YTi3Fe8", "space_group": "R3m", "property": "electric field gradients and quadrupole couplings", "method": {"name": "r²SCAN", "program": "dft", "known_error": "In our tests on 74 crystals, none a known magnet or with a U, 83 quadrupole couplings lay typically 10% from the measured ones, but small ones can be far off, and in four salts with nearly degenerate d orbitals Fe's Mössbauer splittings were mostly 1.6 to 3 times too large."}, "notes": ["The gradients are for atoms at rest. Vzz is the tensor's principal value of largest size. A coupling is the size of eQVzz/h, for the isotope's tabulated quadrupole moment Q (Stone, IAEA, INDC(NDS)-0833, 2021). A site's number counts its element's sites in the structure's order.", "The gradients are those of the magnetic state, whose order, uneven filling of the orbitals or slight distortion can give a site a gradient or an asymmetry that the structure's symmetry forbids. Where it makes a site's atoms differ, the largest is given. An NQR line leaves out the hyperfine field of that order, which would split it.", "The remaining notes are on the crystal's structure and ground state.", "r²SCAN puts the magnetic metals Cr, Fe and Co too low in energy beside many of their compounds, so one that has been made can seem unstable, most of all where that element is among its competing phases.", "r²SCAN can give a metal moments that are too large, or that the real one lacks, and can choose the wrong order."], "caution": "Some of these results are doubtful; see the notes after them.", "values": {"sites": {"Y": {"Vzz_1e21_V_per_m2": -0.24, "asymmetry": 0.0}, "Ti1": {"Vzz_1e21_V_per_m2": -0.31, "asymmetry": 0.0, "Vzz_axis": "along c (towards a neighbouring Y)", "isotope": "49Ti", "quadrupole_coupling_size_MHz": 1.82, "highest_NQR_line_MHz": 0.391}, "Ti2": {"Vzz_1e21_V_per_m2": -0.53, "asymmetry": 0.0, "Vzz_axis": "along c (towards a neighbouring Ti)", "isotope": "49Ti", "quadrupole_coupling_size_MHz": 3.14, "highest_NQR_line_MHz": 0.673}, "Ti3": {"Vzz_1e21_V_per_m2": 0.57, "asymmetry": 0.0, "Vzz_axis": "along c (towards a neighbouring Ti)", "isotope": "49Ti", "quadrupole_coupling_size_MHz": 3.39, "highest_NQR_line_MHz": 0.727}, "Fe1": {"Vzz_1e21_V_per_m2": -6.69, "asymmetry": 0.0}, "Fe2": {"Vzz_1e21_V_per_m2": -7.3, "asymmetry": 0.0}, "Fe3": {"Vzz_1e21_V_per_m2": -7.26, "asymmetry": 0.08}, "Fe4": {"Vzz_1e21_V_per_m2": -6.67, "asymmetry": 0.0}}}, "structure": {"cell": {"a": 4.93, "c": 24.215}, "sites": [["Y", "3a", 0, 0, 0], ["Ti", "3a", 0, 0, 0.1273], ["Ti", "3a", 0, 0, 0.4995], ["Ti", "3a", 0, 0, 0.621], ["Fe", "3a", 0, 0, 0.3121], ["Fe", "3a", 0, 0, 0.8128], ["Fe", "9b", 0.1657, 0.8343, 0.3986], ["Fe", "9b", 0.1678, 0.8322, 0.8934]], "relaxed_in": "r²SCAN", "starting_structure": "a guess, made by putting other elements into a known structure and scaling its cell"}, "ground_state": {"method": "r²SCAN", "program": "dft", "energy_above_hull_meV_per_atom": 29, "magnetic_order": "ferrimagnetic"}, "notes_on_the_results": {"notes": ["At Y, Fe1, Fe2, Fe3 and Fe4, a coarser mesh of k-points may change the gradient by up to a quarter, or by 0.04 × 10²¹ V/m² where it is small."]}, "run_times": {"this_property": ["r²SCAN single point with electric field gradients, 2 runs (12 atoms, spin-polarised): 41 s (500 k-points) and 68 s (1,323 k-points) on 16 vCPUs (AMD EPYC)."]}}